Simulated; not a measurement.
{"formula": "Bi2TeS2", "space_group": "R3m", "property": "point defect", "of": {"defect": "S on Bi's site", "site": ["Bi", "3a", 0, 0, 0]}, "method": {"name": "HSE06 supercell at one k-point, with the atoms held where r²SCAN+rVV10 left them after a search in PBEsol, and corrected for its size", "program": "VASP 6.6.1, with our DFT code for the band gap and the permittivities, our DFT code for the step to the valence-band top, and pydefect 0.10.1 for the correction", "known_error": "This sort of defect wasn't checked systematically, but donors' levels deeper than 0.1 eV were 0.3 eV from measured ones on average, and anion vacancies' 0.5 eV. Any check of this hybrid's levels against measurement, here or in the notes, used r²SCAN's step from the supercell's highest filled level to the valence-band top. None was repeated with the hybrid's own step, which is used here. That step is calculated in our DFT code, and is taken to be the same in VASP."}, "notes": ["Charges from +1 to −1 were calculated, in a supercell of 50 atoms whose images lie 10.9 Å apart. There, at one mean-value k-point, away from Γ, VASP relaxed twelve defect structures with PBEsol, and then, with r²SCAN+rVV10, the best at each charge that the defect held. A relaxation stops, often at its first step in the second functional, once it is predicted to gain under 4 meV more in the first or 8 meV in the second, and that gain is counted. One that runs out of steps may have up to 50 meV left. The size correction (after Kumagai and Oba) uses a static permittivity of 14 to 89 by axis. Of two sites it is on the one that is lowest at a charge of +1, by 0.44 eV in PBEsol. Its other charges were started only there, and on another site its levels may differ.", "Only the nearest neighbours are listed, so longer bonds may be left out.", "The remaining notes are on the crystal's structure and ground state.", "The ground state's two gaps alone don't show whether spin–orbit coupling has inverted the bands.", "Without spin–orbit coupling, the gap in r²SCAN+rVV10 of a compound of Pb, Bi or Po can be far wider than the real one, as it is in PbTe and Bi₂Te₃.", "With spin–orbit coupling a gap in r²SCAN+rVV10 is usually too narrow, unless the bands are inverted, so it needn't be nearer the real one than the gap without."], "structure": {"cell": {"a": 4.135, "c": 29.173}, "sites": [["Bi", "3a", 0, 0, 0], ["Bi", "3a", 0, 0, 0.2097], ["Te", "3a", 0, 0, 0.3957], ["S", "3a", 0, 0, 0.6035], ["S", "3a", 0, 0, 0.829]], "relaxed_in": "r²SCAN+rVV10", "starting_structure": "a calculated one, made by putting other elements into a structure from the Materials Project or the Crystallography Open Database and relaxing it with the learned potential PET-OMat"}, "values": {"host_band_gap_eV": 1.16, "stable_charges": [1, -1], "transition_levels": [{"charges": "+1/-1", "above_valence_band_eV": 0.67, "below_conduction_band_eV": 0.49}]}, "ground_state": {"method": "r²SCAN+rVV10", "program": "our DFT code", "energy_above_hull_meV_per_atom": 21, "magnetic_order": "none"}, "notes_on_the_results": {"notes": ["VASP then ran HSE06 on three of the defect's structures and on the perfect cell, with the atoms held. Those are the states that were stable in r²SCAN or might become so, and the hybrid hasn't tested any other charge. The valence-band top is the perfect cell's highest level, moved by HSE06's own step from its k-point to the true top, and the gap of 1.2 eV is HSE06's by our DFT code. These values leave out spin–orbit coupling, which narrows the ground state's gap by 0.73 eV. The step from the perfect cell's highest filled level to the valence-band top is 0.23 eV, by two HSE06 runs in our DFT code on r²SCAN+rVV10's structures: the perfect supercell at its one k-point, and the crystal's own cell on a k-mesh. Having only one k-point shifts that level, usually downwards through the exact exchange, and counting the step from it cancels that error.", "As the Fermi level rises through the gap, the defect's charge goes from +1 to −1. (+1/−1) lies 0.67 eV above the valence-band top and 0.49 eV below the conduction-band bottom. It takes more than one electron at once (negative U), and there the charge 0 lies 0.10 eV higher.", "Counting from the valence-band top, the study from r²SCAN+rVV10's energies, in the same gap, has (+1/0) at 0.70 eV; (0/−1) at 0.71 eV.", "At a charge of +1, it has 3 Te at 2.51 to 2.55 Å, where Bi had 3 Te at 3.00 Å and 3 S at 3.02 Å (of which 3 S are now 3.63 Å away), and lies 0.8 Å off the site. At a charge of −1, it has 2 Te at 2.44 Å and 1 S at 3.18 Å, where Bi had 3 Te at 3.00 Å and 3 S at 3.02 Å (of which 1 Te is now 3.49 Å away and 2 S are now 3.39 to 3.45 Å away), and lies 0.5 Å off the site."]}, "run_times": {"this_property": ["Our DFT code, r²SCAN single point, 2 runs (5 atoms): 4 s (100 k-points) and 9 s (338 k-points) on 4 vCPUs.", "Our DFT code, r²SCAN single point with band energies, 3 runs (5 atoms): from 5 s (200 k-points, bands at 7 k-points) to 20 s (200 k-points, bands at 104 k-points) on 4 vCPUs (Intel Xeon), summing to 31 s.", "Our DFT code, HSE06 single point with band energies (5 atoms, 121 k-points, bands at 4 k-points): 70 s on 16 vCPUs (Intel Xeon).", "Our DFT code, r²SCAN DFPT Γ-point phonons, permittivity and Born charges with their ground state (5 atoms, 200 k-points, 675-point k-mesh for the density and further k-points of its own for the field's response): 1.7 min on 4 vCPUs (AMD EPYC).", "pydefect, finite-size charge corrections, 14 runs: 1 to 4 s each on 4 vCPUs (AMD EPYC), summing to 31 s.", "Our DFT code, HSE06 single point of the perfect supercell for the step to the valence-band top (50 atoms, 1 k-point): 48 s on 16 vCPUs (Intel Xeon).", "Our DFT code, HSE06 single point with band edges for the step to the valence-band top (5 atoms, 147 k-points): 40 s on 16 vCPUs (Intel Xeon).", "Its runs, timed or not, include those on the perfect crystal, and the semilocal search for the defect's structures."]}}